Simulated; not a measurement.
{"material": "amorphous Si₆₅H₃₅ at 1.953 g/cm³", "family": "covalent amorphous films", "design": {"base": "Si", "second": "H", "second_percent": 35, "third": null, "third_percent": 0, "fourth": null, "fourth_percent": 0, "packing": 91}, "nominal_atomic_percent": {"H": 35.0, "Si": 65.0}, "method": "One cell of this glass, which learned potentials quenched from the melt and DFT then relaxed. One cell's values scatter about the glass's. Springs hindered gas molecules from forming while it was hot, and where there is Si they also hinder any O from bonding to C or H. The density is an input. So fast a quench leaves far more dangling bonds than a real film has, and the composition may really crystallise or unmix. VASP then calculated the cells in r²SCAN+rVV10 at one k-point, without spin. A learned potential proposes how the ions follow a strain or a field, and directions in which it slides are pinned. That can leave one cell's modulus a fifth too high. The moduli are Voigt's averages, an upper bound. Neighbours are counted within 0.4 Å of the sum of their covalent radii but not across four-membered rings, and their means are over the atoms other than hydrogen. The mean bond length averages each kind of bond's median, and leaves out bonds to hydrogen. The formation energy is from the elements' crystals and molecules, with no correction. The electrons' responses are plain r²SCAN's. The spectrum is of independent electrons on a finer mesh, with the empty bands raised by HSE06's shift. The index is at 633 nm, from ε∞ in a finite field, with that spectrum's dispersion.", "check_against_measurements": {"summary": "Against measurements on deposited films, at their measured densities, this method's mean error, and its root-mean-square error in a change, were: Young's modulus 15% high and 31% (9 cases, and 4 with no value); index 31% high and 76% (10 cases, and 7 with no value); dielectric constant κ 4% low and 23% (13 cases, and 1 with no value). Over amorphous materials of all sorts, they were 1% high and 2% for 50 bond lengths, and 1% high and 13% for 53 coordination numbers. The index did no better than predicting no change. No formation energy or thermal conductivity was compared.", "properties": {"Young's modulus": {"bar": "missed, with an error in a change of 31%, against a bar of 22% and 143% for predicting no change", "least_change_taken_as_resolved": "37%"}, "dielectric constant κ": {"bar": "missed, with an error in a change of 23%, against a bar of 15% and 40% for predicting no change", "least_change_taken_as_resolved": "27%"}, "mean bond length": {"bar": "missed, with an error in a change of 2.7% among films, against a bar of 2% and 22% for predicting no change", "least_change_taken_as_resolved": "4%"}, "mean coordination number": {"bar": "missed, with an error in a change of 13% (15% among films), against a bar of 10% and 69% for predicting no change", "least_change_taken_as_resolved": "17%"}}, "failed": {"refractive index": "an error in a change of 76%, against a bar of 3.5% and 18% for predicting no change"}}, "atoms_in_the_cell": {"H": 46, "Si": 85}, "density_g_per_cm3": 1.953, "youngs_modulus_gpa": 75.061, "mean_coordination": 4.0, "mean_bond_length_angstrom": 2.346, "formation_energy_ev_per_atom": 0.196, "pressure_gpa": 1.21, "static_dielectric_constant": 10.209, "refractive_index": 3.319, "bulk_modulus_gpa": 49.576, "shear_modulus_gpa": 30.081, "electronic_dielectric_constant": 9.029, "hse06_gap_between_levels_at_gamma_ev": 0.843, "failures": [], "structure_from_the_learned_potential": {"cubic_cell_side_angstrom": 12.743, "positions_angstrom": {"H": [[10.49, 8.373, 2.941], [1.235, 2.656, 8.731], [2.519, 0.751, 0.987], [0.594, 10.951, 1.802], [9.159, 11.625, 3.679], [0.859, 2.073, 2.014], [6.927, 5.062, 9.656], [8.946, 2.176, 2.602], [7.19, 7.501, 5.175], [1.213, 12.059, 4.153], [0.025, 11.492, 7.68], [1.991, 2.435, 6.513], [6.385, 3.602, 1.744], [9.35, 8.935, 1.141], [7.237, 0.669, 4.561], [12.082, 10.907, 3.848], [12.057, 1.919, 6.173], [7.172, 1.886, 0.001], [11.076, 11.529, 11.114], [8.267, 7.663, 7.037], [2.179, 10.033, 4.972], [5.417, 6.058, 8.735], [10.994, 0.287, 2.291], [8.979, 12.381, 11.201], [10.035, 7.173, 1.448], [1.778, 0.225, 8.309], [2.382, 1.25, 3.435], [4.278, 3.298, 1.001], [3.257, 4.273, 7.331], [5.186, 1.412, 2.655], [5.749, 8.182, 6.923], [8.758, 0.172, 1.379], [11.096, 8.124, 6.826], [2.055, 8.409, 3.058], [6.816, 12.44, 2.653], [7.65, 3.203, 10.995], [10.705, 6.221, 8.23], [12.582, 1.152, 3.959], [7.162, 4.541, 12.443], [7.206, 2.928, 8.667], [11.011, 3.299, 0.035], [4.508, 9.952, 6.88], [8.435, 1.538, 10.055], [0.045, 7.13, 3.18], [11.159, 4.263, 5.907], [7.268, 7.976, 2.837]], "Si": [[7.53, 9.681, 11.507], [1.209, 9.205, 5.762], [4.116, 6.948, 11.367], [5.558, 0.135, 1.984], [3.831, 11.307, 2.354], [4.276, 7.577, 4.211], [5.155, 3.84, 4.717], [6.094, 5.02, 6.533], [0.918, 6.635, 8.628], [2.026, 9.869, 7.89], [8.453, 4.995, 6.652], [4.764, 6.276, 2.299], [7.552, 11.949, 11.243], [7.206, 8.321, 9.635], [6.299, 0.688, 12.564], [10.067, 8.692, 4.337], [4.548, 3.618, 7.712], [5.872, 7.204, 5.813], [12.125, 8.276, 9.573], [2.928, 3.809, 0.625], [9.014, 2.907, 5.744], [12.361, 6.205, 12.152], [1.109, 11.763, 11.34], [7.517, 10.619, 6.292], [1.139, 9.769, 10.055], [4.455, 11.615, 9.356], [0.425, 2.502, 3.742], [7.863, 12.596, 7.435], [10.848, 1.638, 12.147], [0.767, 8.115, 0.295], [11.852, 10.056, 5.058], [2.587, 8.694, 11.742], [0.268, 10.471, 0.427], [7.64, 5.947, 12.405], [8.439, 5.285, 3.232], [5.013, 7.374, 9.287], [10.199, 0.156, 1.048], [10.786, 2.054, 6.952], [2.845, 12.072, 7.766], [3.897, 10.335, 0.203], [8.663, 6.558, 10.36], [10.876, 3.246, 8.944], [9.601, 9.205, 12.446], [9.422, 6.477, 5.015], [3.151, 4.82, 11.281], [3.438, 11.988, 11.384], [4.839, 9.766, 3.773], [10.736, 9.08, 7.916], [6.054, 9.407, 0.497], [9.911, 1.43, 10.026], [0.715, 5.615, 6.386], [9.473, 3.24, 3.51], [2.458, 7.109, 5.714], [10.89, 11.082, 12.528], [5.687, 7.14, 0.323], [6.878, 9.418, 2.714], [10.65, 7.492, 11.202], [6.493, 12.635, 9.33], [2.573, 12.571, 3.872], [5.226, 10.739, 5.836], [7.252, 1.411, 5.858], [9.651, 5.254, 8.663], [0.299, 3.025, 9.832], [1.621, 1.887, 0.627], [11.428, 11.13, 7.136], [11.62, 4.047, 3.109], [6.262, 4.589, 2.854], [3.031, 7.742, 7.988], [5.024, 1.98, 6.098], [9.341, 5.889, 1.223], [3.039, 4.756, 4.518], [3.902, 12.69, 5.808], [1.283, 7.338, 2.376], [11.535, 5.434, 5.037], [10.102, 0.1, 8.002], [11.305, 4.702, 0.878], [2.61, 5.392, 2.315], [6.754, 3.616, 9.908], [4.804, 1.08, 10.761], [8.37, 8.967, 7.747], [0.986, 5.156, 10.483], [8.478, 10.38, 4.141], [1.45, 3.474, 5.593], [4.466, 3.277, 10.039], [0.314, 1.305, 11.519]]}}, "structure_relaxed_by_dft": {"cubic_cell_side_angstrom": 12.743, "positions_angstrom": {"H": [[10.536, 8.327, 2.957], [1.207, 2.801, 8.767], [2.472, 0.783, 0.765], [0.492, 11.068, 1.819], [9.111, 11.615, 3.669], [0.594, 1.846, 1.766], [6.952, 5.031, 9.543], [9.282, 2.152, 2.573], [7.162, 7.46, 5.119], [1.196, 12.125, 3.976], [0.009, 11.492, 7.669], [2.025, 2.658, 6.811], [6.435, 3.573, 1.659], [9.417, 9.074, 1.197], [7.191, 0.649, 4.517], [12.015, 10.931, 3.845], [12.039, 1.823, 6.185], [7.211, 1.846, 12.723], [11.091, 11.478, 10.974], [8.308, 7.6, 7.038], [2.167, 10.274, 5.011], [5.34, 6.032, 8.696], [11.035, 0.25, 2.171], [8.981, 12.33, 11.187], [9.612, 7.291, 1.444], [1.801, 0.409, 8.275], [2.647, 1.154, 3.145], [4.152, 3.257, 1.053], [3.316, 4.399, 7.372], [5.17, 1.33, 2.65], [5.783, 8.102, 6.955], [8.774, 0.079, 1.337], [11.099, 8.072, 6.852], [2.102, 8.436, 3.134], [6.851, 12.372, 2.619], [7.721, 3.168, 10.893], [10.667, 6.209, 8.199], [0.368, 1.316, 4.028], [7.059, 4.441, 12.338], [7.119, 2.838, 8.596], [11.324, 3.608, 0.387], [4.461, 9.891, 6.863], [8.383, 1.443, 9.914], [0.061, 7.189, 3.215], [11.189, 4.305, 6.156], [7.313, 7.889, 2.805]], "Si": [[7.57, 9.616, 11.517], [1.235, 9.379, 5.783], [4.123, 6.92, 11.397], [5.58, 0.062, 1.969], [3.866, 11.189, 2.327], [4.225, 7.484, 4.251], [5.04, 3.649, 4.607], [6.03, 4.936, 6.422], [0.941, 6.753, 8.765], [1.971, 9.987, 7.958], [8.404, 4.95, 6.613], [4.779, 6.181, 2.359], [7.559, 11.883, 11.24], [7.22, 8.266, 9.643], [6.325, 0.652, 12.547], [10.073, 8.657, 4.342], [4.543, 3.609, 7.695], [5.869, 7.156, 5.81], [12.1, 8.355, 9.641], [2.821, 3.808, 0.62], [9.043, 2.866, 5.728], [12.415, 6.326, 12.263], [1.061, 11.874, 11.356], [7.488, 10.561, 6.275], [1.099, 9.87, 10.12], [4.389, 11.71, 9.316], [0.736, 2.755, 4.008], [7.872, 12.558, 7.374], [10.666, 1.846, 12.116], [0.809, 8.237, 0.341], [11.827, 10.077, 5.064], [2.607, 8.714, 11.732], [0.244, 10.561, 0.436], [7.633, 5.812, 12.401], [8.469, 5.176, 3.254], [5.016, 7.356, 9.299], [10.206, 0.187, 0.932], [10.777, 1.988, 6.963], [2.794, 12.179, 7.723], [3.956, 10.314, 0.154], [8.676, 6.504, 10.383], [10.803, 3.211, 8.941], [9.656, 9.219, 12.478], [9.408, 6.44, 5.025], [3.142, 4.801, 11.284], [3.415, 11.983, 11.369], [4.844, 9.646, 3.764], [10.734, 9.064, 7.917], [6.088, 9.34, 0.495], [9.875, 1.366, 10.026], [0.742, 5.884, 6.521], [9.678, 3.221, 3.536], [2.422, 7.348, 5.798], [10.885, 11.123, 12.413], [5.701, 7.06, 0.37], [6.896, 9.328, 2.71], [10.651, 7.481, 11.251], [6.509, 12.5, 9.286], [2.597, 12.534, 3.724], [5.187, 10.675, 5.814], [7.25, 1.387, 5.817], [9.618, 5.225, 8.637], [0.211, 3.093, 9.845], [1.477, 1.888, 0.561], [11.403, 11.123, 7.135], [11.822, 4.188, 3.314], [6.284, 4.447, 2.86], [3.032, 7.894, 8.066], [5.014, 1.91, 6.112], [9.315, 5.86, 1.257], [2.774, 4.004, 4.114], [3.878, 12.643, 5.724], [1.304, 7.397, 2.418], [11.531, 5.461, 5.251], [10.074, 0.044, 8.015], [11.453, 4.932, 1.128], [2.58, 5.421, 2.287], [6.776, 3.593, 9.843], [4.824, 1.08, 10.752], [8.364, 8.92, 7.734], [0.951, 5.2, 10.564], [8.476, 10.344, 4.124], [1.418, 3.727, 5.972], [4.474, 3.285, 10.026], [0.108, 1.378, 11.477]]}}, "run_times": ["melt and quenches on learned NEPs in LAMMPS, and an anneal on PET-MAD-S 1.6, 6 runs (131 to 132 atoms): 4,060 to 4,914 s each on 4 vCPUs (Intel Xeon).", "r²SCAN+rVV10 relaxation in VASP, 6 runs (131 to 132 atoms): 301 to 1,218 s each on 16 vCPUs (AMD EPYC, Intel Xeon).", "r²SCAN response to a field in VASP, 2 runs (131 to 132 atoms): 614 to 649 s each on 16 vCPUs (Intel Xeon).", "r²SCAN+rVV10 force constants in VASP, 2 runs (131 to 132 atoms): 274 to 323 s each on 16 vCPUs (Intel Xeon).", "r²SCAN+rVV10 elastic constants in VASP, 6 runs (131 to 132 atoms): 488 to 1,387 s each on 16 vCPUs (AMD EPYC, Intel Xeon).", "HSE06 levels in VASP, 4 runs (131 to 132 atoms): 85 to 239 s each on 16 vCPUs (AMD EPYC, Intel Xeon).", "r²SCAN optical spectrum in VASP, 4 runs (131 to 132 atoms): 256 to 439 s each on 16 vCPUs (AMD EPYC).", "r²SCAN response to a field in VASP, with no result, 2 runs: 41 to 86 s each on 16 vCPUs (AMD EPYC)."]}